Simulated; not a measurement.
{"formula": "Co2P3O10", "space_group": "P-1", "property": "band gap and magnetic moments under pressure", "method": {"name": "r²SCAN+U (U = 2.3 eV on Co), from cells of slightly less and more volume with the shape and atoms relaxed, at 0 K", "program": "dft", "known_error": "In our tests of r²SCAN on nine mostly stiff crystals without moments, the gap's dE/d ln V was on average 1.0 eV from the measured one and its dE/dP 7 meV per GPa, though a soft crystal's error per GPa can be many times that, and those tests say nothing of a magnet's slopes."}, "notes": ["The remaining notes are on the crystal's structure and ground state.", "In our tests on oxides, the gap in r²SCAN with a U missed measured ones by 0.5 eV on average, and was about as often too wide as too narrow.", "r²SCAN+U can choose the wrong magnetic order, or give one to a crystal that really has none."], "caution": "Some of these results are doubtful; see the notes after them.", "values": {"gap_slope_with_pressure_meV_per_GPa": null, "gap_slope_with_log_volume_eV": null, "least_direct_gap_slope_with_log_volume_eV": null, "log_moment_slope_with_log_volume": 0.02, "hydrostatic_bulk_modulus_GPa": 42.3}, "structure": {"cell": {"a": 7.734, "b": 7.763, "c": 9.861, "alpha": 88.29, "beta": 116.52, "gamma": 118.84}, "sites": [["Co", "2i", 0.2905, 0.284, 0.494], ["Co", "2i", 0.2945, 0.8152, 0.012], ["P", "2i", 0.1693, 0.5459, 0.2444], ["P", "2i", 0.1846, 0.9308, 0.2569], ["P", "2i", 0.2029, 0.0832, 0.7508], ["O", "2i", 0.0664, 0.1141, 0.8246], ["O", "2i", 0.0734, 0.6386, 0.8225], ["O", "2i", 0.0451, 0.8905, 0.627], ["O", "2i", 0.1621, 0.7286, 0.3086], ["O", "2i", 0.333, 0.5145, 0.3848], ["O", "2i", 0.2377, 0.5996, 0.1214], ["O", "2i", 0.2474, 0.9583, 0.1295], ["O", "2i", 0.3137, 0.2719, 0.7015], ["O", "2i", 0.3401, 0.1004, 0.3977], ["O", "2i", 0.3813, 0.0604, 0.898]], "relaxed_in": "r²SCAN+U (U = 2.3 eV on Co)", "starting_structure": "a calculated one from the Materials Project"}, "ground_state": {"method": "r²SCAN+U", "program": "dft", "energy_above_hull_meV_per_atom": 52, "band_gap_eV": 0.51, "magnetic_order": "antiferromagnetic", "kind_of_order_is_decided_in_this_method": false}, "notes_on_the_results": {"notes": ["With 2% less and more volume (steps of 0.02 in ln V), and the shape and atoms relaxed, in the same magnetic order, the pressure changes by +0.80 and −0.89 GPa, which is a bulk modulus of 42.3 GPa. Each 1% of volume changes a by 0.34%, b by 0.55% and c by 0.27%, and the angles too.", "The r²SCAN+U gap changes by +18 meV when squeezed and by −9 meV when stretched. Those make no single slope. The squeezed side alone gives a dE/d ln V of −0.89 eV and the stretched side −0.46, and neither counts as a result.", "The least direct gap changes by +15 meV when squeezed and by −6 meV when stretched. Those make no single slope. The squeezed side alone gives a dE/d ln V of −0.74 eV and the stretched side −0.31, and neither counts as a result.", "The integral of the spin density's size, which is 0.45 μB per atom, changes by −0.03% when squeezed and by +0.04% when stretched, so d ln m/d ln V is 0.02.", "The remaining notes are on the crystal's structure and ground state.", "The crystal's relaxation moved far from the starting structure.", "Another structure of this formula, one from the Materials Project in space group P2_1/m, lies 26 meV per atom below the crystal."]}, "run_times": {"this_property": ["r²SCAN+U relaxation in a fixed cell, 11 runs (30 atoms, 100 k-points, spin-polarised): from 4.6 min (5 steps) to 10 min (9 steps) on 16 vCPUs (AMD EPYC), summing to 83 min.", "r²SCAN+U single point with band energies, 3 runs (30 atoms, 100 k-points, bands at 54 k-points, spin-polarised): 1.8 to 2.3 min each on 16 vCPUs (AMD EPYC), summing to 6.0 min.", "Together these used 24 vCPU-hours."]}}